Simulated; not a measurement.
{"formula": "IrAs3", "space_group": "Im-3", "property": "the elastic constants, and the bulk, shear and Young's moduli", "method": {"name": "small strains, starting from the crystal as relaxed in r²SCAN+rVV10", "program": "our DFT code", "run_in": "r²SCAN+rVV10", "as_run": ["Our DFT code strained the relaxed crystal, in r²SCAN+rVV10."], "in_general": "The cell is strained slightly along each independent direction, its atoms are relaxed, and the elastic constants are read from the stresses, in the ground state's own method and magnetic order. The moduli are Hill's means for a dense polycrystal at 0 K. They say how a perfect crystal gives at first, and nothing of when it yields or breaks. Our DFT code, VASP or ABINIT gives the forces and stresses, and our own scripts fit the constants to them. Outside our DFT code they also relax the atoms, and they correct VASP's stress for its cutoff."}, "notes": ["Our DFT code strained the relaxed crystal, in r²SCAN+rVV10."], "structure": {"cell": {"a": 8.49}, "sites": [["Ir", "8c", 0.25, 0.25, 0.25], ["As", "24g", 0, 0.145, 0.3478]], "relaxed_in": "r²SCAN+rVV10", "starting_structure": "a measured one from the Crystallography Open Database"}, "values": {"bulk_modulus_in_GPa": 148, "shear_modulus_in_GPa": 98, "Young's_modulus_in_GPa": 241}, "notes_on_the_results": {"notes": ["Elastic constants in GPa (atoms relaxed under strains of about 1%): C₁₁ = 291, C₁₂ = 76.1, C₄₄ = 92.5.", "A polycrystal, by Hill's mean: bulk modulus 148 GPa, shear modulus 98.3 GPa, Young's modulus 241 GPa, Poisson's ratio 0.23."]}, "run_times": {"this_calculation": ["Our DFT code, r²SCAN+rVV10 relaxation in a fixed cell for the elastic constants, 2 runs (16 atoms, 9×9×9 k-mesh): 2.1 min (5 steps) and 2.4 min (4 steps) on 16 vCPUs (AMD EPYC)."]}}